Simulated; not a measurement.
{"material": "amorphous Al₂O₃ on Ga₂AsSb", "family": "amorphous insulators on silicon, germanium and other cubic channels", "design": {"channel": "Ga2AsSb", "host": "Al", "guest": null, "share": 0.2, "nitrogen": 0}, "what": "one periodic stack of amorphous Al₂O₃ and Ga₂AsSb(001), with two interfaces", "formula": "Al68Ga48As20O114Sb20", "method": "A stack is periodic, with two abrupt interfaces on Ga₂AsSb(001), and has no native oxide, interlayer, hydrogen or fixed charge. Both of the channel's faces end in Ga. The insulator has just enough extra anions to take the electrons of the faces' cut bonds. The channel is an unstrained, ordered cell of eight atoms, and not a random alloy. The insulator was melted and quenched between the faces by the learned potential PET-MAD, with every mass set to 25 u, under restraints that keep the channel whole, its back bonds free of anions, the anions apart and the film unpolarised. Then r²SCAN relaxed it for up to about eight steps at one k-point, with the channel's inner planes held, and lined up the two sides by the potentials at their atoms. The insulator's edges are medians over 6 cells of the glass alone, which PET-MAD quenched and r²SCAN relaxed. They are from PBE0 with 1/ε∞ of exact exchange, in one snapshot of PET-MAD's zero-point and 300 K vibrations. The channel's edges are HSE06's at r²SCAN's lattice, with the valence edge raised as spin–orbit coupling raises r²SCAN's. The code is our DFT code, but for the channel's lattice and spin–orbit shift and the glass's ε∞, which are VASP's.", "check_against_measurements": {"summary": "This method failed its check, against internal photoemission from one group on 12 channels and photoemission from seven groups on silicon. Between channels, a change in the insulator's conduction edge over the channel's valence edge was 0.68 eV off (root mean square), where 0.5 was allowed and predicting no change gives 0.70. A change of insulator was 0.69 eV off for electrons, against 0.64, and 0.87 for holes, against 0.92. Without silica, both were about twice as far off as predicting no change. Against internal photoemission, the conduction edges of insulators other than silica lay 0.5 eV too low on silicon, on average, and 0.5 eV too high on germanium. Barriers for holes were 0.7 eV too high on average, and Al₂O₃'s and HfO₂'s on silicon 0.9 to 2.3 eV too high. Nine of the alloy channels weren't compared, SiGe among them. The channel's gap, which the barrier for electrons subtracts, is unchecked, as are the density, the permittivity and the bonds.", "properties": {}}, "caveats": ["The potential feels no long-range field, and it sets where the ions near the interface end up, and so the interface's dipole. Melting eight pairs again in r²SCAN moved their mean barriers by up to 0.7 eV, and the standard errors leave that out.", "A stack has a gap if r²SCAN gives it over 0.3 eV at its one k-point. The others are averaged in, and the mean is unsound if they are the majority.", "By our own rule, a cell is partly crystallised if its cations' strongest Bragg peak is over half a perfect crystal's. Glassy ones have 0.15 to 0.4 of it, and some lie between.", "The hybrid's gaps of these glasses can miss those of real films by about 2 eV either way. Silica's is 9.9 eV against a measured 8.9 (Afanas'ev and Stesmans, 2000)."], "this_stack": {"electron_barrier_ev": 3.16, "hole_barrier_ev": 3.685, "r2scan_gap_at_one_k_point_ev": 1.357}, "mean_of_all_stacks": {"electron_barrier_ev": 2.647, "hole_barrier_ev": 4.198, "percent_with_a_gap": 100.0}, "partly_crystallised": false, "strongest_bragg_peak_of_the_cations": 0.144, "mean_atom_of_the_channel_faces": {"bonds_to_insulator_anions": 2.062, "bonds_to_insulator_cations": 0.375, "bonds_along_the_face": 0.0, "share_with_under_four_bonds": 0.0}, "largest_force_left_ev_angstrom": 0.154, "quench_ps": 13.8, "structure_from_learned_potential": {"lattice_angstrom": [[11.814, 0.0, 0.0], [0.0, 11.814, 0.0], [0.0, 0.0, 31.333]], "sites_fractional": [["Ga", 0.9832, 0.9673, 0.4769], ["Ga", 0.2619, 0.2949, 0.4797], ["Ga", 0.0559, 0.5178, 0.4776], ["Ga", 0.2508, 0.7427, 0.4587], ["Ga", 0.5337, 0.031, 0.4742], ["Ga", 0.7371, 0.2428, 0.4623], ["Ga", 0.4851, 0.4627, 0.4688], ["Ga", 0.7576, 0.7686, 0.467], ["As", 0.1376, 0.3846, 0.424], ["Sb", 0.3679, 0.131, 0.4323], ["As", 0.1212, 0.8758, 0.4253], ["Sb", 0.3942, 0.6198, 0.4192], ["As", 0.6236, 0.3718, 0.4201], ["Sb", 0.8907, 0.1222, 0.4261], ["As", 0.6316, 0.8894, 0.4233], ["Sb", 0.8817, 0.613, 0.4308], ["Ga", 0.0176, 0.2574, 0.3784], ["Ga", 0.2439, 0.0044, 0.3796], ["Ga", 0.0033, 0.7443, 0.3788], ["Ga", 0.2451, 0.5059, 0.3753], ["Ga", 0.5023, 0.2427, 0.3778], ["Ga", 0.7486, 0.0067, 0.3762], ["Ga", 0.5187, 0.7587, 0.3762], ["Ga", 0.7439, 0.5023, 0.3776], ["As", 0.125, 0.125, 0.3299], ["Sb", 0.375, 0.375, 0.3299], ["As", 0.125, 0.625, 0.3299], ["Sb", 0.375, 0.875, 0.3299], ["As", 0.625, 0.125, 0.3299], ["Sb", 0.875, 0.375, 0.3299], ["As", 0.625, 0.625, 0.3299], ["Sb", 0.875, 0.875, 0.3299], ["Ga", 0.0087, 0.0, 0.2828], ["Ga", 0.2413, 0.25, 0.2828], ["Ga", 0.0087, 0.5, 0.2828], ["Ga", 0.2413, 0.75, 0.2828], ["Ga", 0.5087, 0.0, 0.2828], ["Ga", 0.7413, 0.25, 0.2828], ["Ga", 0.5087, 0.5, 0.2828], ["Ga", 0.7413, 0.75, 0.2828], ["As", 0.125, 0.375, 0.2356], ["Sb", 0.375, 0.125, 0.2356], ["As", 0.125, 0.875, 0.2356], ["Sb", 0.375, 0.625, 0.2356], ["As", 0.625, 0.375, 0.2356], ["Sb", 0.875, 0.125, 0.2356], ["As", 0.625, 0.875, 0.2356], ["Sb", 0.875, 0.625, 0.2356], ["Ga", 0.0087, 0.25, 0.1885], ["Ga", 0.2413, 0.0, 0.1885], ["Ga", 0.0087, 0.75, 0.1885], ["Ga", 0.2413, 0.5, 0.1885], ["Ga", 0.5087, 0.25, 0.1885], ["Ga", 0.7413, 0.0, 0.1885], ["Ga", 0.5087, 0.75, 0.1885], ["Ga", 0.7413, 0.5, 0.1885], ["As", 0.125, 0.125, 0.1414], ["Sb", 0.375, 0.375, 0.1414], ["As", 0.125, 0.625, 0.1414], ["Sb", 0.375, 0.875, 0.1414], ["As", 0.625, 0.125, 0.1414], ["Sb", 0.875, 0.375, 0.1414], ["As", 0.625, 0.625, 0.1414], ["Sb", 0.875, 0.875, 0.1414], ["Ga", 0.0116, 0.0091, 0.0922], ["Ga", 0.2403, 0.247, 0.0934], ["Ga", 0.0137, 0.4991, 0.0949], ["Ga", 0.2521, 0.7358, 0.0938], ["Ga", 0.5167, 0.9972, 0.0958], ["Ga", 0.7477, 0.2427, 0.0927], ["Ga", 0.522, 0.4919, 0.0934], ["Ga", 0.7388, 0.751, 0.0952], ["As", 0.1288, 0.3776, 0.046], ["Sb", 0.385, 0.121, 0.0484], ["As", 0.1512, 0.883, 0.0514], ["Sb", 0.3876, 0.6079, 0.0439], ["As", 0.6306, 0.3584, 0.046], ["Sb", 0.8927, 0.1425, 0.0384], ["As", 0.6386, 0.8869, 0.0478], ["Sb", 0.8796, 0.6286, 0.0509], ["Ga", 0.0067, 0.2983, 0.9868], ["Ga", 0.3013, 0.9596, 0.9988], ["Ga", 0.998, 0.7935, 0.0163], ["Ga", 0.2621, 0.4639, 0.9945], ["Ga", 0.4706, 0.2536, 0.9888], ["Ga", 0.7654, 0.0049, 0.9944], ["Ga", 0.5103, 0.7659, 0.0072], ["Ga", 0.7775, 0.4673, 0.0078], ["O", 0.465, 0.3852, 0.6286], ["O", 0.9231, 0.7782, 0.5828], ["O", 0.1712, 0.9717, 0.7971], ["O", 0.5137, 0.9372, 0.5212], ["O", 0.0351, 0.5783, 0.9036], ["Al", 0.0338, 0.0433, 0.5882], ["O", 0.7322, 0.4341, 0.8214], ["O", 0.427, 0.7085, 0.8908], ["Al", 0.6896, 0.6381, 0.9291], ["O", 0.1865, 0.9399, 0.7156], ["O", 0.203, 0.1529, 0.748], ["O", 0.3247, 0.7774, 0.5103], ["O", 0.9487, 0.5684, 0.6223], ["O", 0.1594, 0.2821, 0.5206], ["O", 0.857, 0.6469, 0.8226], ["O", 0.6963, 0.0839, 0.852], ["Al", 0.8311, 0.3581, 0.8594], ["O", 0.2935, 0.7667, 0.5861], ["Al", 0.8908, 0.027, 0.7712], ["O", 0.2578, 0.4677, 0.7762], ["O", 0.2653, 0.231, 0.8946], ["Al", 0.4018, 0.3013, 0.9071], ["Al", 0.8789, 0.444, 0.6427], ["O", 0.8639, 0.2152, 0.68], ["Al", 0.7149, 0.8475, 0.6777], ["Al", 0.3796, 0.3885, 0.6737], ["O", 0.5021, 0.9874, 0.7047], ["O", 0.6914, 0.0792, 0.9523], ["O", 0.175, 0.6216, 0.49], ["Al", 0.245, 0.1833, 0.9475], ["O", 0.8791, 0.7272, 0.7496], ["O", 0.5461, 0.5202, 0.5173], ["Al", 0.0503, 0.5262, 0.5793], ["Al", 0.9823, 0.6841, 0.7907], ["O", 0.05, 0.7422, 0.6719], ["O", 0.8387, 0.6602, 0.9466], ["O", 0.73, 0.2935, 0.8979], ["Al", 0.3938, 0.6522, 0.7016], ["O", 0.7248, 0.7032, 0.8796], ["Al", 0.248, 0.8874, 0.6165], ["O", 0.3913, 0.4402, 0.8847], ["Al", 0.3488, 0.1051, 0.6125], ["O", 0.9398, 0.001, 0.8238], ["Al", 0.6586, 0.5948, 0.5409], ["O", 0.874, 0.8818, 0.9875], ["Al", 0.2129, 0.9382, 0.9056], ["O", 0.0852, 0.7552, 0.754], ["O", 0.9951, 0.4691, 0.5304], ["Al", 0.7393, 0.2924, 0.6934], ["O", 0.2335, 0.3464, 0.6722], ["Al", 0.2949, 0.7237, 0.8607], ["Al", 0.7559, 0.0422, 0.6069], ["O", 0.7438, 0.9342, 0.5658], ["O", 0.2975, 0.8081, 0.8157], ["O", 0.4776, 0.1913, 0.8752], ["Al", 0.5401, 0.6954, 0.6198], ["O", 0.215, 0.574, 0.9597], ["O", 0.183, 0.3984, 0.8539], ["Al", 0.1387, 0.6692, 0.9308], ["O", 0.8688, 0.8593, 0.4922], ["O", 0.0848, 0.1671, 0.6863], ["Al", 0.0914, 0.5147, 0.8558], ["O", 0.3859, 0.3724, 0.4955], ["O", 0.5171, 0.8004, 0.5795], ["Al", 0.3358, 0.9685, 0.6988], ["O", 0.6058, 0.5312, 0.8899], ["Al", 0.9665, 0.809, 0.7137], ["O", 0.5868, 0.7309, 0.9537], ["O", 0.527, 0.3329, 0.941], ["O", 0.0911, 0.5246, 0.7132], ["O", 0.6371, 0.7488, 0.653], ["Al", 0.6226, 0.8583, 0.5472], ["O", 0.1175, 0.9489, 0.614], ["O", 0.7832, 0.5268, 0.5418], ["O", 0.6902, 0.5048, 0.9605], ["O", 0.2978, 0.2271, 0.592], ["O", 0.8766, 0.8719, 0.8965], ["Al", 0.985, 0.2589, 0.7127], ["O", 0.7379, 0.2901, 0.7496], ["O", 0.6553, 0.6446, 0.797], ["Al", 0.8994, 0.7961, 0.9432], ["O", 0.4048, 0.8554, 0.9721], ["O", 0.7829, 0.2964, 0.5172], ["O", 0.3907, 0.5038, 0.7091], ["O", 0.9712, 0.1493, 0.7587], ["O", 0.5332, 0.924, 0.8013], ["Al", 0.7446, 0.7491, 0.7726], ["O", 0.5668, 0.3289, 0.5658], ["Al", 0.1476, 0.6572, 0.6991], ["Al", 0.6611, 0.2333, 0.5422], ["O", 0.0619, 0.1902, 0.5943], ["Al", 0.2915, 0.6299, 0.6131], ["Al", 0.6702, 0.9676, 0.818], ["O", 0.6206, 0.2226, 0.6713], ["O", 0.2702, 0.7111, 0.7228], ["O", 0.5914, 0.2443, 0.8017], ["O", 0.5857, 0.5775, 0.5904], ["Al", 0.5573, 0.2611, 0.6183], ["Al", 0.0914, 0.0519, 0.7242], ["Al", 0.1711, 0.2827, 0.5759], ["Al", 0.8583, 0.4055, 0.5446], ["O", 0.0398, 0.7585, 0.9585], ["O", 0.5372, 0.4595, 0.7634], ["O", 0.6727, 0.8391, 0.7341], ["O", 0.7593, 0.4268, 0.6724], ["Al", 0.3082, 0.4606, 0.8329], ["O", 0.5365, 0.9418, 0.9018], ["O", 0.9865, 0.987, 0.5374], ["Al", 0.1237, 0.2805, 0.8793], ["O", 0.7618, 0.8514, 0.8151], ["Al", 0.2474, 0.2122, 0.6984], ["Al", 0.388, 0.4022, 0.7554], ["O", 0.8577, 0.8095, 0.6704], ["O", 0.2133, 0.7855, 0.9044], ["Al", 0.4668, 0.5662, 0.8767], ["O", 0.1115, 0.1882, 0.8318], ["Al", 0.9424, 0.2233, 0.6281], ["O", 0.4893, 0.7102, 0.7405], ["Al", 0.6483, 0.3759, 0.7808], ["Al", 0.4558, 0.2129, 0.8206], ["Al", 0.1138, 0.4677, 0.7632], ["O", 0.3861, 0.2875, 0.7178], ["O", 0.3358, 0.8672, 0.6595], ["O", 0.631, 0.1499, 0.4953], ["O", 0.402, 0.1391, 0.9479], ["Al", 0.844, 0.7753, 0.8533], ["O", 0.0843, 0.9707, 0.8815], ["O", 0.4292, 0.5771, 0.8223], ["Al", 0.9374, 0.0073, 0.8817], ["O", 0.4938, 0.1216, 0.6229], ["O", 0.6919, 0.9897, 0.6545], ["Al", 0.3945, 0.8615, 0.5527], ["O", 0.6786, 0.738, 0.5197], ["Al", 0.4858, 0.4669, 0.5715], ["O", 0.8187, 0.492, 0.8882], ["O", 0.3663, 0.9068, 0.7531], ["O", 0.6883, 0.166, 0.5901], ["O", 0.334, 0.9759, 0.8749], ["Al", 0.0652, 0.9168, 0.8283], ["Al", 0.2171, 0.1169, 0.8008], ["Al", 0.9411, 0.7255, 0.6326], ["O", 0.1255, 0.413, 0.602], ["Al", 0.7361, 0.5759, 0.844], ["O", 0.8874, 0.121, 0.9068], ["O", 0.3083, 0.0982, 0.6691], ["Al", 0.7264, 0.1806, 0.8], ["O", 0.3539, 0.5566, 0.5679], ["Al", 0.1285, 0.4454, 0.6603], ["Al", 0.7412, 0.1397, 0.9044], ["O", 0.8982, 0.0764, 0.6122], ["O", 0.2255, 0.5959, 0.8569], ["O", 0.1482, 0.6309, 0.5751], ["O", 0.3186, 0.3221, 0.9708], ["O", 0.3657, 0.097, 0.8074], ["O", 0.8795, 0.3475, 0.5976], ["O", 0.0489, 0.5519, 0.803], ["Al", 0.9094, 0.5319, 0.9291], ["Al", 0.6473, 0.4043, 0.9208], ["O", 0.217, 0.0246, 0.9529], ["O", 0.0997, 0.2495, 0.9416], ["O", 0.7437, 0.049, 0.7742], ["O", 0.9963, 0.3673, 0.6681], ["O", 0.3844, 0.336, 0.8086], ["O", 0.208, 0.5776, 0.6543], ["Al", 0.4894, 0.818, 0.9236], ["Al", 0.9924, 0.2519, 0.8043], ["Al", 0.8809, 0.8778, 0.5483], ["Al", 0.5202, 0.8716, 0.7442], ["Al", 0.2264, 0.8317, 0.7563], ["Al", 0.378, 0.9417, 0.8128], ["O", 0.333, 0.9784, 0.5814], ["O", 0.4164, 0.6512, 0.6461], ["O", 0.9114, 0.4242, 0.9705], ["O", 0.8491, 0.2403, 0.8221], ["O", 0.0019, 0.7855, 0.8332], ["Al", 0.5224, 0.6044, 0.7791], ["O", 0.966, 0.9528, 0.7318], ["Al", 0.4474, 0.0589, 0.9013], ["O", 0.0297, 0.3437, 0.7603], ["Al", 0.2561, 0.6581, 0.5382], ["Al", 0.5721, 0.076, 0.6688], ["O", 0.9872, 0.3576, 0.8608]]}, "structure_after_r2scan": {"lattice_angstrom": [[11.814, 0.0, 0.0], [0.0, 11.814, 0.0], [0.0, 0.0, 31.333]], "sites_fractional": [["Ga", 0.9668, 0.9624, 0.4773], ["Ga", 0.2472, 0.2944, 0.4798], ["Ga", 0.04, 0.5121, 0.4784], ["Ga", 0.236, 0.739, 0.4577], ["Ga", 0.5206, 0.0261, 0.4735], ["Ga", 0.7248, 0.2391, 0.4627], ["Ga", 0.4721, 0.4597, 0.4684], ["Ga", 0.743, 0.7634, 0.4672], ["As", 0.1285, 0.3851, 0.4235], ["Sb", 0.3573, 0.1298, 0.4328], ["As", 0.1097, 0.8745, 0.4253], ["Sb", 0.3854, 0.62, 0.4197], ["As", 0.6143, 0.3696, 0.4202], ["Sb", 0.8828, 0.1224, 0.4272], ["As", 0.6234, 0.8882, 0.4231], ["Sb", 0.8715, 0.6112, 0.4312], ["Ga", 0.0139, 0.2541, 0.3784], ["Ga", 0.2396, 0.0012, 0.3797], ["Ga", 0.9975, 0.74, 0.3788], ["Ga", 0.2415, 0.5029, 0.3751], ["Ga", 0.4964, 0.238, 0.378], ["Ga", 0.7457, 0.0042, 0.3766], ["Ga", 0.514, 0.7546, 0.3762], ["Ga", 0.739, 0.4978, 0.3777], ["As", 0.125, 0.125, 0.3299], ["Sb", 0.375, 0.375, 0.3299], ["As", 0.125, 0.625, 0.3299], ["Sb", 0.375, 0.875, 0.3299], ["As", 0.625, 0.125, 0.3299], ["Sb", 0.875, 0.375, 0.3299], ["As", 0.625, 0.625, 0.3299], ["Sb", 0.875, 0.875, 0.3299], ["Ga", 0.0087, 0.0, 0.2828], ["Ga", 0.2413, 0.25, 0.2828], ["Ga", 0.0087, 0.5, 0.2828], ["Ga", 0.2413, 0.75, 0.2828], ["Ga", 0.5087, 0.0, 0.2828], ["Ga", 0.7413, 0.25, 0.2828], ["Ga", 0.5087, 0.5, 0.2828], ["Ga", 0.7413, 0.75, 0.2828], ["As", 0.125, 0.375, 0.2356], ["Sb", 0.375, 0.125, 0.2356], ["As", 0.125, 0.875, 0.2356], ["Sb", 0.375, 0.625, 0.2356], ["As", 0.625, 0.375, 0.2356], ["Sb", 0.875, 0.125, 0.2356], ["As", 0.625, 0.875, 0.2356], ["Sb", 0.875, 0.625, 0.2356], ["Ga", 0.0087, 0.25, 0.1885], ["Ga", 0.2413, 0.0, 0.1885], ["Ga", 0.0087, 0.75, 0.1885], ["Ga", 0.2413, 0.5, 0.1885], ["Ga", 0.5087, 0.25, 0.1885], ["Ga", 0.7413, 0.0, 0.1885], ["Ga", 0.5087, 0.75, 0.1885], ["Ga", 0.7413, 0.5, 0.1885], ["As", 0.125, 0.125, 0.1414], ["Sb", 0.375, 0.375, 0.1414], ["As", 0.125, 0.625, 0.1414], ["Sb", 0.375, 0.875, 0.1414], ["As", 0.625, 0.125, 0.1414], ["Sb", 0.875, 0.375, 0.1414], ["As", 0.625, 0.625, 0.1414], ["Sb", 0.875, 0.875, 0.1414], ["Ga", 0.0087, 0.0114, 0.0921], ["Ga", 0.2348, 0.2505, 0.0932], ["Ga", 0.0086, 0.5031, 0.0948], ["Ga", 0.2491, 0.7366, 0.0934], ["Ga", 0.5125, 0.0007, 0.0958], ["Ga", 0.7443, 0.245, 0.0929], ["Ga", 0.518, 0.4943, 0.093], ["Ga", 0.7354, 0.7527, 0.095], ["As", 0.1164, 0.3764, 0.0458], ["Sb", 0.3728, 0.118, 0.0479], ["As", 0.1404, 0.8806, 0.0508], ["Sb", 0.3782, 0.6044, 0.0426], ["As", 0.6193, 0.3547, 0.0463], ["Sb", 0.8818, 0.1397, 0.038], ["As", 0.6279, 0.8859, 0.0474], ["Sb", 0.8701, 0.627, 0.0495], ["Ga", 0.9869, 0.2978, 0.9868], ["Ga", 0.2829, 0.9601, 0.9977], ["Ga", 0.9814, 0.797, 0.0159], ["Ga", 0.2453, 0.4642, 0.9938], ["Ga", 0.4459, 0.2479, 0.9871], ["Ga", 0.7468, 0.0049, 0.9946], ["Ga", 0.4948, 0.7671, 0.0074], ["Ga", 0.7615, 0.4664, 0.0077], ["O", 0.4407, 0.3822, 0.628], ["O", 0.8985, 0.771, 0.5824], ["O", 0.1422, 0.9697, 0.7944], ["O", 0.4953, 0.9323, 0.52], ["O", 0.0137, 0.5806, 0.9035], ["Al", 0.0114, 0.0392, 0.5882], ["O", 0.7007, 0.4317, 0.8221], ["O", 0.4051, 0.7085, 0.8908], ["Al", 0.667, 0.635, 0.9293], ["O", 0.1583, 0.9396, 0.7128], ["O", 0.1684, 0.1538, 0.7431], ["O", 0.306, 0.7736, 0.5098], ["O", 0.9262, 0.5623, 0.6227], ["O", 0.1403, 0.2874, 0.5196], ["O", 0.8301, 0.646, 0.8219], ["O", 0.6654, 0.0828, 0.8518], ["Al", 0.8025, 0.3527, 0.8593], ["O", 0.2716, 0.7616, 0.5851], ["Al", 0.8629, 0.0257, 0.7706], ["O", 0.2293, 0.4676, 0.7765], ["O", 0.2385, 0.2319, 0.8935], ["Al", 0.3741, 0.3019, 0.9069], ["Al", 0.8551, 0.4362, 0.6427], ["O", 0.8303, 0.2169, 0.6812], ["Al", 0.6864, 0.8448, 0.6777], ["Al", 0.3573, 0.3922, 0.6733], ["O", 0.4749, 0.9873, 0.7041], ["O", 0.6678, 0.0772, 0.9531], ["O", 0.159, 0.6178, 0.4887], ["Al", 0.2186, 0.1832, 0.9462], ["O", 0.8503, 0.7266, 0.7492], ["O", 0.5292, 0.5173, 0.5174], ["Al", 0.0284, 0.5211, 0.5799], ["Al", 0.954, 0.6846, 0.79], ["O", 0.0212, 0.7383, 0.6716], ["O", 0.817, 0.658, 0.9458], ["O", 0.7034, 0.2907, 0.8986], ["Al", 0.366, 0.6542, 0.7009], ["O", 0.6989, 0.699, 0.8793], ["Al", 0.2261, 0.8822, 0.615], ["O", 0.3645, 0.4408, 0.8846], ["Al", 0.3238, 0.1015, 0.6111], ["O", 0.9126, 0.9985, 0.8232], ["Al", 0.6403, 0.5905, 0.5421], ["O", 0.8557, 0.8814, 0.9874], ["Al", 0.1873, 0.939, 0.905], ["O", 0.0565, 0.7549, 0.7528], ["O", 0.9749, 0.4646, 0.5307], ["Al", 0.7079, 0.2948, 0.6929], ["O", 0.2114, 0.3428, 0.6732], ["Al", 0.2743, 0.7277, 0.8608], ["Al", 0.7347, 0.0392, 0.6069], ["O", 0.7236, 0.9307, 0.5654], ["O", 0.2713, 0.8097, 0.8153], ["O", 0.4479, 0.1909, 0.8743], ["Al", 0.5134, 0.6917, 0.6196], ["O", 0.1946, 0.5748, 0.9598], ["O", 0.152, 0.4037, 0.8545], ["Al", 0.1179, 0.6708, 0.9315], ["O", 0.8534, 0.8548, 0.492], ["O", 0.0311, 0.1574, 0.6807], ["Al", 0.0732, 0.528, 0.8553], ["O", 0.3722, 0.3702, 0.495], ["O", 0.4962, 0.7961, 0.5786], ["Al", 0.3089, 0.9664, 0.6973], ["O", 0.5804, 0.528, 0.8913], ["Al", 0.9371, 0.8063, 0.7128], ["O", 0.5675, 0.7313, 0.9536], ["O", 0.501, 0.3308, 0.9409], ["O", 0.0657, 0.5219, 0.7136], ["O", 0.605, 0.7468, 0.6544], ["Al", 0.6029, 0.8538, 0.5466], ["O", 0.0963, 0.9442, 0.6132], ["O", 0.7637, 0.5208, 0.5443], ["O", 0.6704, 0.5018, 0.9609], ["O", 0.2745, 0.2227, 0.5898], ["O", 0.8513, 0.8685, 0.8964], ["Al", 0.9514, 0.2567, 0.7148], ["O", 0.7039, 0.2907, 0.749], ["O", 0.6288, 0.6436, 0.7966], ["Al", 0.8776, 0.794, 0.9433], ["O", 0.3877, 0.8554, 0.9727], ["O", 0.7638, 0.2929, 0.5178], ["O", 0.3622, 0.5057, 0.7093], ["O", 0.9418, 0.1484, 0.759], ["O", 0.5039, 0.925, 0.8005], ["Al", 0.7162, 0.7488, 0.7725], ["O", 0.5437, 0.3244, 0.565], ["Al", 0.1197, 0.6547, 0.6989], ["Al", 0.6411, 0.2297, 0.5419], ["O", 0.0403, 0.1851, 0.5934], ["Al", 0.2647, 0.6237, 0.6122], ["Al", 0.6414, 0.9663, 0.8181], ["O", 0.592, 0.2212, 0.6704], ["O", 0.2418, 0.7123, 0.7216], ["O", 0.5593, 0.2424, 0.8008], ["O", 0.5628, 0.5742, 0.5907], ["Al", 0.5316, 0.257, 0.6172], ["Al", 0.0588, 0.0487, 0.7184], ["Al", 0.1469, 0.2797, 0.5752], ["Al", 0.8393, 0.3992, 0.5465], ["O", 0.019, 0.7595, 0.9583], ["O", 0.5089, 0.4613, 0.7633], ["O", 0.6445, 0.8386, 0.7339], ["O", 0.7333, 0.4278, 0.6717], ["Al", 0.2816, 0.4608, 0.8335], ["O", 0.5102, 0.9417, 0.9006], ["O", 0.9663, 0.9825, 0.5377], ["Al", 0.0968, 0.28, 0.8778], ["O", 0.7326, 0.8497, 0.8154], ["Al", 0.2427, 0.2144, 0.7001], ["Al", 0.3614, 0.4064, 0.756], ["O", 0.8284, 0.8039, 0.6696], ["O", 0.1917, 0.7867, 0.9046], ["Al", 0.443, 0.5654, 0.8769], ["O", 0.0878, 0.1877, 0.8295], ["Al", 0.9316, 0.2106, 0.6344], ["O", 0.4603, 0.7115, 0.7405], ["Al", 0.6169, 0.3753, 0.7812], ["Al", 0.4241, 0.2121, 0.82], ["Al", 0.0848, 0.4657, 0.7639], ["O", 0.3682, 0.2902, 0.7183], ["O", 0.3134, 0.8654, 0.6583], ["O", 0.6156, 0.1467, 0.4943], ["O", 0.3757, 0.1358, 0.9471], ["Al", 0.8163, 0.7732, 0.8533], ["O", 0.0586, 0.9689, 0.8804], ["O", 0.4045, 0.5765, 0.8225], ["Al", 0.9109, 0.004, 0.8812], ["O", 0.4679, 0.1179, 0.6221], ["O", 0.6662, 0.9862, 0.6538], ["Al", 0.3746, 0.8575, 0.5517], ["O", 0.6616, 0.7334, 0.5197], ["Al", 0.4643, 0.4637, 0.5705], ["O", 0.7983, 0.489, 0.8869], ["O", 0.3368, 0.908, 0.7518], ["O", 0.664, 0.1603, 0.5897], ["O", 0.3065, 0.9783, 0.8734], ["Al", 0.0388, 0.9156, 0.8272], ["Al", 0.1851, 0.1157, 0.7965], ["Al", 0.9131, 0.719, 0.6325], ["O", 0.1028, 0.4079, 0.6031], ["Al", 0.7113, 0.5732, 0.8437], ["O", 0.8593, 0.1169, 0.906], ["O", 0.2832, 0.098, 0.6684], ["Al", 0.694, 0.1794, 0.7977], ["O", 0.3325, 0.5513, 0.5672], ["Al", 0.1037, 0.4407, 0.6613], ["Al", 0.7134, 0.1361, 0.904], ["O", 0.8775, 0.0688, 0.6139], ["O", 0.2055, 0.6001, 0.8562], ["O", 0.1279, 0.6239, 0.5739], ["O", 0.2955, 0.3203, 0.969], ["O", 0.3337, 0.0984, 0.8042], ["O", 0.861, 0.3398, 0.5987], ["O", 0.023, 0.5542, 0.8031], ["Al", 0.8876, 0.53, 0.9281], ["Al", 0.6221, 0.4014, 0.922], ["O", 0.1926, 0.0236, 0.9526], ["O", 0.0756, 0.2488, 0.9411], ["O", 0.7151, 0.0463, 0.7739], ["O", 0.9724, 0.3635, 0.6699], ["O", 0.3558, 0.3372, 0.8085], ["O", 0.1806, 0.5744, 0.654], ["Al", 0.469, 0.8174, 0.9237], ["Al", 0.9613, 0.2503, 0.806], ["Al", 0.8604, 0.8735, 0.5483], ["Al", 0.4922, 0.8722, 0.7437], ["Al", 0.1961, 0.8337, 0.7548], ["Al", 0.3488, 0.9432, 0.8115], ["O", 0.3109, 0.9742, 0.5801], ["O", 0.3891, 0.6468, 0.6454], ["O", 0.8936, 0.424, 0.9699], ["O", 0.8148, 0.2381, 0.8204], ["O", 0.9752, 0.7847, 0.8324], ["Al", 0.4955, 0.6061, 0.779], ["O", 0.936, 0.9511, 0.7304], ["Al", 0.4206, 0.0582, 0.9001], ["O", 0.9992, 0.3428, 0.7615], ["Al", 0.2366, 0.654, 0.5374], ["Al", 0.5469, 0.0736, 0.6678], ["O", 0.9566, 0.3389, 0.8598]]}, "definitions": "The barrier for holes is the channel's valence edge less the insulator's, and that for electrons is the insulator's conduction edge less the channel's. By our own rule, the glass's valence edge passes over one filled level for every 20 anions, which in oxides usually puts it 0.2 to 0.7 eV under the highest, and with nitrogen can put it further. Its conduction edge passes over up to as many empty levels that are spread over fewer than ten atoms.", "run_times": ["r²SCAN and HSE06 on the channel's crystal in our DFT code (8 atoms): 91 s on 16 vCPUs (AMD EPYC).", "melt, quench and vibrations of the glass with PET-MAD, 6 runs (125 atoms): 1,840 to 2,189 s each on 4 vCPUs (Intel Xeon).", "r²SCAN relaxation of the glass in our DFT code, 6 runs (125 atoms): 111 to 282 s each on 16 vCPUs (AMD EPYC, Intel Xeon).", "levels of the glass in our DFT code, once with HSE06 and twice with dielectric-dependent PBE0, 6 runs (125 atoms): 141 to 354 s each on 16 vCPUs (AMD EPYC, Intel Xeon).", "melt and quench of the insulator on the channel with PET-MAD, 10 runs (270 atoms): 1,065 to 2,149 s each on 16 vCPUs (AMD EPYC, Intel Xeon).", "r²SCAN relaxation of the stack in our DFT code, 10 runs (270 atoms): 179 to 765 s each on 16 vCPUs (AMD EPYC, Intel Xeon)."]}